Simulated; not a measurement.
{"formula": "La2GeSi3", "space_group": "Imm2", "property": "plasma frequency and Fermi velocity", "method": {"name": "r²SCAN", "program": "The DFT code and BoltzTraP2 26.3.1", "known_error": "In our tests on 28 metals, its plasma frequencies missed the measured ones by 13% in the median and were mostly too high, most of all in the magnets Fe and FeSn, at 1.7 and 2.6 times the measured."}, "notes": ["BoltzTraP2 interpolated the bands from 605 irreducible k-points. The sums over the Fermi surface are at 300 K, without spin–orbit coupling. The plasma frequency is Drude's, unscreened. All electrons are taken to have one mean free path λ, which isn't calculated. Correlations that make electrons heavier are left out."], "values": {"plasma_frequency_eV": 4.78, "rms_fermi_velocity_1e5_m_per_s": 6.49, "resistivity_times_mean_free_path_1e-16_ohm_m2": 15.0, "lowest_plasma_frequency_eV": 4.6, "highest_plasma_frequency_eV": 4.89, "resistivity_times_mean_free_path_along_best_axis_1e-16_ohm_m2": 14.3, "resistivity_times_mean_free_path_along_worst_axis_1e-16_ohm_m2": 16.3}, "structure": {"cell": {"a": 4.352, "b": 4.439, "c": 13.902}, "sites": [["La", "2a", 0, 0, 0], ["La", "2b", 0, 0.5, 0.2522], ["Ge", "2a", 0, 0, 0.5855], ["Si", "2a", 0, 0, 0.4129], ["Si", "2b", 0, 0.5, 0.668], ["Si", "2b", 0, 0.5, 0.8358]], "relaxed_in": "r²SCAN", "starting_structure": "a calculated one from the Open Quantum Materials Database"}, "ground_state": {"method": "r²SCAN", "program": "dft", "energy_above_hull_meV_per_atom": 15, "magnetic_order": "none"}, "notes_on_the_results": {"notes": ["The plasma frequency is 4.89 eV along a, 4.84 along b and 4.60 along c, with a root mean square of 4.78. On their own k-mesh, these sums have 0.46 states per eV and atom at the Fermi level.", "The resistivity times λ is 14.3 × 10⁻¹⁶ Ω m² along b, 14.6 along a and 16.3 along c, with a harmonic mean of 15.0."]}, "run_times": {"this_property": ["r²SCAN single point with band energies (6 atoms, 336 k-points, bands at 110 k-points): 23 s on 4 vCPUs (AMD EPYC).", "r²SCAN single point with band energies, 4 runs (6 atoms, 336 k-points): from 9 s (bands at 278 k-points) to 15 s (bands at 605 k-points) on 16 vCPUs (AMD EPYC), summing to 50 s.", "BoltzTraP2, band interpolation and Boltzmann transport, 3 runs (6 atoms, 4 bands): from 6 s (110 irreducible k-points) to 7 s (605 irreducible k-points) on 4 vCPUs (AMD EPYC), summing to 19 s.", "Together these used 16 vCPU-minutes."]}}